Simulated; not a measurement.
{"formula": "Ba7Pt(BO3)6", "space_group": "R-3", "property": "relaxed structure and formation energy", "method": {"name": "r²SCAN", "program": "dft", "known_error": "On oxides and halides in our tests, it missed measured formation enthalpies by 0.07 eV per atom and volumes by 1% on average. Its competing phases and elements may have used any of our builds. Put on one zero, their energies agreed within 0.13 meV per atom in nine of ten, but about one magnetic run in fifty ended in another state."}, "notes": ["A learned potential took the relaxation's first steps, and DFT finished it. No distortion of lower symmetry was looked for, except any that an order of spins or orbitals brings, so the crystal may be unstable against one.", "The values with spin–orbit coupling rest on a further run, with no atom moved. All the others leave it out.", "The hull is built from a list of measured and predicted phases of these elements, in the same method. Most of those were relaxed by a learned potential and then loosely by DFT, which in a few left the potential's cell as it was.", "In our tests the cohesive energies of 22 transition metals missed by 0.4 eV per atom on average, and a compound carries its elements' errors in proportion.", "A label such as Ba1 counts that element's sites, in the structure's order.", "The formation energy is relative to bcc Ba, fcc Pt, α-rhombohedral B and O₂ molecules.", "Our list of phases has no other structure of this formula, so none was compared.", "In our tests on compounds of Rh, Ir, Pd, Pt or Au with oxygen or a halogen, the gap in r²SCAN was typically 30 to 50% narrower than HSE06's, which may itself be too wide.", "With spin–orbit coupling a gap in r²SCAN is usually too narrow, so it needn't be nearer the real one than the gap without."], "structure": {"cell": {"a": 13.09, "c": 9.503}, "sites": [["Ba", "3a", 0, 0, 0], ["Ba", "18f", 0.0347, 0.4668, 0.2995], ["Pt", "3b", 0, 0, 0.5], ["B", "18f", 0.0561, 0.1879, 0.2555], ["O", "18f", 0.0092, 0.2536, 0.2048], ["O", "18f", 0.0261, 0.1481, 0.3964], ["O", "18f", 0.0346, 0.8668, 0.1809]], "relaxed_in": "r²SCAN", "before_relaxation": {"source": "a guess, made by putting other elements into another crystal's structure, and relaxing or resizing it with learned potentials", "space_group": "R-3", "cell": {"a": 13.08, "c": 9.514}, "sites": [["Ba", "3a", 0, 0, 0], ["Ba", "18f", 0.0341, 0.4661, 0.2998], ["Pt", "3b", 0, 0, 0.5], ["B", "18f", 0.0547, 0.1871, 0.2549], ["O", "18f", 0.0074, 0.2523, 0.2031], ["O", "18f", 0.025, 0.1477, 0.3953], ["O", "18f", 0.0353, 0.8675, 0.1811]]}}, "values": {"formation_energy_eV_per_atom": -2.797, "energy_above_hull_meV_per_atom": 0, "cohesive_energy_eV_per_atom": 6.18, "band_gap_eV": 3.03, "gap_is_direct": true, "least_direct_gap_eV": 3.03, "density_g_per_cm3": 5.33, "volume_Å3_per_atom": 14.69, "magnetic_order": "none", "formation_energy_with_spin_orbit_eV_per_atom": -2.8, "band_gap_with_spin_orbit_eV": 2.91, "least_direct_gap_with_spin_orbit_eV": 2.92, "dimensions_of_bonding": 3, "is_polar": false, "nearest_neighbours_Å": {"B–O": 1.36, "Pt–O": 2.05, "Ba–O": 2.64}, "neighbours": {"Ba1": "6 O at 2.64 Å [BaO₆ octahedron, angles 82 to 98°]", "Ba2": "8 O at 2.66 to 3.03 Å [1 more O at 3.29 Å]", "Pt": "6 O at 2.05 Å [PtO₆ octahedron, angles 81 to 99°]", "B": "3 O (1 at 1.36, 1 at 1.37 and 1 at 1.42 Å)", "O1": "1 B at 1.37 Å and 4 Ba at 2.79 to 3.03 Å", "O2": "1 B at 1.42 Å, 1 Pt at 2.05 Å (B–O–Pt 133°) and 2 Ba at 2.71 and 2.82 Å", "O3": "1 B at 1.36 Å and 3 Ba (1 at 2.64, 1 at 2.66 and 1 at 2.67 Å)"}, "shortest_distances_of_other_pairs_Å": {"Ba–B": 3.13, "Ba–Pt": 3.67}, "lowest_mixture_of_other_formulas": [{"formula": "Ba3(BO3)2", "space_group": "C2/c", "share_of_atoms": 0.516, "formation_energy_eV_per_atom": -3.026, "structure_is_from": "our own calculations"}, {"formula": "BaB2O4", "space_group": "P2_1/c", "share_of_atoms": 0.328, "formation_energy_eV_per_atom": -2.903, "structure_is_from": "our own calculations"}, {"formula": "BaPtO3", "space_group": "P6_3cm", "share_of_atoms": 0.156, "formation_energy_eV_per_atom": -1.738, "structure_is_by_analogy": true}], "energy_above_that_mixture_meV_per_atom": -12}, "notes_on_the_results": {"notes": ["Through its 6 O, Ba1 shares corners with 12 Ba (Ba–O–Ba 106 to 135°) and 6 B. Through its 8 O, Ba2 shares edges with 7 Ba, 1 Pt and 2 B, and corners with 4 Ba and 4 B. Through its 6 O, Pt shares edges with 6 Ba, and corners with 6 B. Through its 3 O, B shares edges with 2 Ba, and corners with 5 Ba and 1 Pt.", "The BaB₂O₄ in the mixture lies 8 meV per atom below a measured form, which is in space group R3c (COD 2015570).", "The relaxed crystal is itself among the listed phases, one built by analogy with a form of Ba₇SnB₆O₁₈.", "No moments survive from a start with parallel spins.", "The band gap is direct, at the zone-boundary point k = (0.5, 0, 0.5). The conduction bands are as low at Γ, to within 0.01 eV. Here k is in the reciprocal axes of the conventional cell."]}, "run_times": {"relaxation_and_ground_state": ["The learned potential PET-MAD, first guess at the structure, which DFT may not use (32 atoms): 10 s on 4 vCPUs (Intel Xeon).", "r²SCAN single point, 2 runs (32 atoms): 10 s (3×3×3 k-mesh, spin-polarised) and 12 s (100 k-points) on 16 vCPUs (AMD EPYC).", "r²SCAN single point (32 atoms, 3×3×3 k-mesh): 15 s on 4 vCPUs (AMD EPYC).", "r²SCAN relaxation (32 atoms, 3×3×3 k-mesh, 7 steps): 12 s on 16 vCPUs (AMD EPYC).", "r²SCAN single point with band energies, 2 runs (32 atoms, 3×3×3 k-mesh): 15 s (bands at 48 k-points) and 15 s (bands at 32 k-points) on 16 vCPUs (AMD EPYC).", "r²SCAN+SOC single point with band energies, 2 runs (32 atoms, 3×3×3 k-mesh): 24 s (bands at 10 k-points) and 25 s (with a search for the band edges over many further k-points) on 16 vCPUs (AMD EPYC).", "Together these used 32 vCPU-minutes."]}}